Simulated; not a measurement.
{"formula": "Li8N2Se", "space_group": "I4_1md", "property": "lattice thermal conductivity", "of": {"temperature_K": 600}, "method": {"name": "the phonons' Boltzmann equation with three-phonon, four-phonon and isotope scattering, and wave-like tunnelling between branches, on forces from r²SCAN", "program": "The DFT code, phono3py 4.13 and FourPhonon 1.3, with our own scripts for the force constants", "known_error": "In our tests near 300 K, some in PBEsol, crystals that were too anharmonic for this method or had imaginary modes came out at 0.3 to 4 times the measured value."}, "notes": ["The crystal is taken as perfectly ordered, and any mixing of its elements on one kind of site, as in a solid solution, would usually lower the conductivity, and greatly if their masses differ widely.", "An element's sites are numbered in the order in which the structure lists them.", "Wavevectors q are in the reciprocal axes of the conventional cell.", "The remaining notes are on the crystal's structure and ground state.", "The gap in r²SCAN is typically 20 to 30% too narrow, by our tests."], "caution": "Some of these results are doubtful; see the notes after them.", "values": {"conductivity_W_per_m_K": null}, "structure": {"cell": {"a": 7.02, "c": 9.897}, "sites": [["Li", "4a", 0, 0, 0], ["Li", "4a", 0, 0, 0.4229], ["Li", "8b", 0, 0.1533, 0.1935], ["Li", "16c", 0.1881, 0.2353, 0.5584], ["N", "8b", 0, 0.2685, 0.3841], ["Se", "4a", 0, 0, 0.7349]], "relaxed_in": "r²SCAN", "starting_structure": "a calculated one from the Materials Project"}, "ground_state": {"method": "r²SCAN", "program": "dft", "energy_above_hull_meV_per_atom": 0, "magnetic_order": "none"}, "notes_on_the_results": {"notes": ["The conductivity isn't settled, since at 600 K the calculated widths of its phonons are on average 18.9% of their frequencies, counting none as over 100%, and we trust this perturbation theory only up to 8%. The fitted force constants give no imaginary phonon.", "The solution itself came to 1.33 W/(m K), as a mean over directions. That and the figures below may be far off, and count as no values. In our tests, crystals that were too anharmonic mostly came out at 0.4 to 0.9 times their measured conductivities, but CuI at 4 times. The force constants were fitted to the forces in 64 randomly displaced supercells, with Born charges found by perturbation theory with r²SCAN.", "By direction, the solution came to 1.33 W/(m K) in the plane of a and b, and 1.32 along c.", "The heat capacity is 3.46 MJ/(m³ K). In displacements as large as classical thermal motion's, the cubic forces are 24% of the harmonic ones. The strongest bonds set that figure, which says little of a loosely held atom. Over all the modes, most of which carry little heat, the phonons' widths are on average 18.9% of their frequencies. Four-phonon collisions make 21% of the scattering of those that carry the heat.", "Half of the heat is carried by phonons below 59 cm⁻¹, and nine tenths below 380, in a spectrum that reaches 720 and whose widest gap runs from 596 to 633. Half is carried by free paths of over 4.4 nm, in modes that hold 0.34% of the heat capacity. Half is carried by phonons that are faster than 3.0 km/s, and half by those that live longer than 1.5 ps. These medians follow whichever modes still carry the heat, so more scattering can raise them.", "By frequency, in steps of 50 cm⁻¹ from zero, the shares of the heat are 38, 34, 3, 4, 3, 3, 3, 3, 2 and 3%, with 4% above 500. By branch, counted from the lowest at each wavevector, the first 6 carry 20, 27, 24, 0, 1 and 0%, and the other 60 together 28%.", "These are the 8 modes with the largest shares of the heat on this mesh of 250 wavevectors, each with its number of equivalent wavevectors, its frequency, speed and lifetime, and their joint share: branch 2 at q = (1/5, 0, 0), ×4, 39 cm⁻¹, 3.9 km/s, 3.3 ps, 8.2%; branch 3 at q = (0, 0, 1/5), ×2, 45 cm⁻¹, 6.3 km/s, 4.1 ps, 8.2%; branch 3 at q = (1/5, 0, 0), ×4, 61 cm⁻¹, 4.8 km/s, 1.8 ps, 7.0%; branch 2 at q = (1/5, 0, 1/5), ×8, 46 cm⁻¹, 3.4 km/s, 2.0 ps, 5.9%; branch 1 at q = (1/5, 0, 1/5), ×8, 43 cm⁻¹, 3.2 km/s, 1.7 ps, 4.6%; branch 3 at q = (1/5, 0, 1/5), ×8, 70 cm⁻¹, 3.8 km/s, 1.2 ps, 4.4%; branch 1 at q = (1/5, 0, 0), ×4, 37 cm⁻¹, 3.7 km/s, 1.9 ps, 4.3%; branch 1 at q = (0, 0, 1/5), ×2, 26 cm⁻¹, 3.7 km/s, 4.3 ps, 3.0%. The modes nearest Γ also stand for the longer waves that the mesh misses, so their shares, and those of the lowest frequencies, depend on the mesh. The four-phonon rates are sampled at random, so the lifetime and share of a mode that is scattered mostly that way can be far off.", "It would be 7% higher without four-phonon scattering, the same with one isotope of each element, and the same by relaxation times. Tunnelling between modes gives 74% of it, or 0.99 W/(m K), which is left out of the shares of the heat above. Our own correction for the longest sound waves, which phono3py's mesh samples poorly, gives 5% of the conductivity. In grains of 100 nm, whose walls scatter every phonon, it is 1.30 W/(m K), or 98% as much. That includes 0.99 W/(m K) of tunnelling, which was calculated again with the walls' scattering added to the modes' widths. Of the heat in those grains, tunnelling aside, half is carried below 60 cm⁻¹ and nine tenths below 391, and the lowest three branches carry 69%. Tunnelling isn't calculated again for the mean values without four-phonon scattering and with one isotope of each element, but is held at 0.99 W/(m K).", "By the fitted force constants, the lowest optical mode at Γ is 86 cm⁻¹, moving the atoms mostly perpendicular to c, with 71% of its kinetic energy on Se and 24% on Li (16% on Li1); and the lowest mode of the waves that double the cell, at the zone-boundary point q = (0, 0, 1), is 70 cm⁻¹, moving the atoms mostly perpendicular to c, with 95% of its kinetic energy on Se. A mode can be low because its atoms are heavy, so these shares needn't show which atom is held most loosely.", "At 600 K its phonons are strongly damped. Heat then also shifts their frequencies, which is left out, and can change the value by a third or more.", "A separate calculation of its harmonic spectrum, by frozen waves, found no imaginary mode at its own wavevectors."]}, "run_times": {"this_property": ["Drawing of randomly displaced supercells: 2 s on 4 vCPUs (Intel Xeon).", "r²SCAN single point, 46 runs: from 6 s (88 atoms, 4 k-points) to 23 s (110 atoms, 9 k-points) on 16 vCPUs, summing to 7.6 min.", "r²SCAN single point, 22 runs: from 12 s (88 atoms, 2 k-points) to 21 s (66 atoms, 4 k-points) on 4 vCPUs (AMD EPYC), summing to 5.9 min.", "r²SCAN DFPT permittivity and Born charges with their ground state (22 atoms, 75 k-points, further k-points of its own for the field's response): 12 s on 16 vCPUs (AMD EPYC).", "phono3py and FourPhonon, phonon Boltzmann transport with three-phonon scattering and randomly sampled four-phonon processes, after a fit of force constants to given forces (22 atoms, 250 three-phonon q-points): 3.1 min on 16 vCPUs (Intel Xeon).", "Together these used 3.3 vCPU-hours."]}}